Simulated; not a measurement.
{"formula": "YCu3Fe4O12", "space_group": "Im-3", "property": "relaxed structure and formation energy", "method": {"name": "r²SCAN+U (U = 2.5 eV on Fe)", "program": "dft", "known_error": "On oxides and halides with a U in our tests, it missed measured formation enthalpies by 0.03 eV per atom and volumes by 1% on average. Its competing phases and elements may have used any of our builds. Put on one zero, their energies agreed within 0.13 meV per atom in nine of ten, but about one magnetic run in fifty ended in another state."}, "notes": ["A learned potential took the relaxation's first steps, and DFT finished it. No distortion of lower symmetry was looked for, except any that an order of spins or orbitals brings, so the crystal may be unstable against one.", "The hull is built from a list of measured and predicted phases of these elements, in the same method. Most of those were relaxed by a learned potential and then loosely by DFT, which in a few left the potential's cell as it was.", "The energies of the metals with a U, and of O₂, F₂ and Cl₂, each have a shift that is fitted to measured formation enthalpies.", "The measured crystal that matches it was made under high pressure, and may be only metastable at normal pressure.", "The formation energy is relative to hcp Y (ferromagnetic in r²SCAN, unlike the real metal; the moments lower that metal by about 40 meV per Y atom), fcc Cu, Fe's fitted energy and O₂'s fitted energy.", "Our list of phases has no other structure of this formula, so none was compared.", "r²SCAN binds monovalent Cu in oxides too weakly against divalent Cu and the metal, by about 0.1 eV for each Cu atom in our test against measurement. So it makes Cu₂O unstable against CuO and Cu, though the real one is stable.", "Its gap is called direct or indirect in the zone of the magnetic cell, which is twice as large as the crystal's primitive cell and folds its bands.", "In our tests on oxides, the gap in r²SCAN with a U missed measured ones by 0.5 eV on average, and was about as often too wide as too narrow.", "r²SCAN+U can choose the wrong magnetic order, or give one to a crystal that really has none."], "structure": {"cell": {"a": 7.366}, "sites": [["Y", "2a", 0, 0, 0], ["Cu", "6b", 0, 0.5, 0.5], ["Fe", "8c", 0.25, 0.25, 0.25], ["O", "24g", 0, 0.1648, 0.3085]], "relaxed_in": "r²SCAN+U (U = 2.5 eV on Fe)", "before_relaxation": {"source": "a measured one from the Crystallography Open Database", "space_group": "Im-3", "cell": {"a": 7.308}, "sites": [["Y", "2a", 0, 0, 0], ["Cu", "6b", 0, 0.5, 0.5], ["Fe", "8c", 0.25, 0.25, 0.25], ["O", "24g", 0, 0.1751, 0.3018]]}}, "values": {"formation_energy_eV_per_atom": -1.613, "energy_above_hull_meV_per_atom": 24, "band_gap_eV": 0.97, "gap_is_direct": true, "least_direct_gap_eV": 0.97, "density_g_per_cm3": 5.78, "volume_Å3_per_atom": 9.99, "magnetic_order": "antiferromagnetic", "kind_of_order_is_decided_in_this_method": true, "net_moment_μB_per_formula_unit": 0.0, "dimensions_of_bonding": 3, "is_polar": false, "nearest_neighbours_Å": {"Cu–O": 1.86, "Fe–O": 1.99, "Y–O": 2.58}, "neighbours": {"Y": "12 O at 2.58 Å [YO₁₂ icosahedron]", "Cu": "4 O at 1.86 Å [CuO₄ square, angles 81 to 99°]", "Fe": "6 O at 1.99 Å [FeO₆ octahedron]", "O": "1 Cu at 1.86 Å, 2 Fe at 1.99 Å and 1 Y at 2.58 Å"}, "shortest_distances_of_other_pairs_Å": {"Y–Fe": 3.19, "Cu–Fe": 3.19, "Y–Cu": 3.68, "Cu–Cu": 3.68, "Fe–Fe": 3.68}, "lowest_mixture_of_other_formulas": [{"formula": "Fe2O3", "space_group": "R-3c", "share_of_atoms": 0.5, "formation_energy_eV_per_atom": -1.703, "structure_is_from": "the Materials Project"}, {"formula": "YCu2O4", "space_group": "C2/c", "share_of_atoms": 0.35, "formation_energy_eV_per_atom": -1.995, "structure_is_from": "the Materials Project"}, {"formula": "Cu3O4", "space_group": "P2_1/c", "share_of_atoms": 0.117, "formation_energy_eV_per_atom": -0.753, "structure_is_by_analogy": true}, {"formula": "O2", "share_of_atoms": 0.033}], "energy_above_that_mixture_meV_per_atom": 24}, "measured": ["Measured at 300 K: a = 7.308 Å (Etani et al., Journal of the American Chemical Society, 2013; COD 4119596). That crystal was made under high pressure. The relaxed volume is 2.4% larger. In the measured cell, the relaxed fractional coordinates put every atom within 0.09 Å of its measured place. One Cu atom's 4 nearest O in the measured crystal lie at a mean of 1.93 Å, and in the relaxed one the same atoms lie at a mean of 1.86 Å. Either the calculation or the measurement may be at fault, since published coordinates are often much less sure than the cell.", "The measured magnetic order is ferrimagnetic (Etani et al., Journal of the American Chemical Society, 2013).", "The measured Curie temperature is 250 K, where charge disproportionation of the iron sets in too (Etani et al., Journal of the American Chemical Society, 2013).", "A real order can be non-collinear, or repeat over a longer distance than any of the few arrangements that are calculated.", "Measured: volume 9.76 Å³/atom (300 K, diffraction)."], "notes_on_the_results": {"notes": ["Through its 12 O, Y shares faces with 8 Fe, and edges with 6 Cu. Through its 4 O, Cu shares edges with 2 Y, and corners with 8 Fe. Through its 6 O, Fe shares faces with 2 Y, and corners with 6 Cu and 6 Fe (Fe–O–Fe 135°).", "Occupations of the d shells' natural orbitals, out of 1 for each spin, with U = 2.5 eV on Fe: Fe, majority 1.00, 0.99 × 2, 0.98 × 2 and minority 0.27 × 2, 0.11, 0.09 × 2."]}, "run_times": {"relaxation_and_ground_state": ["r²SCAN+U single point, 6 runs (20 atoms): from 8 s to 15 s (both of those: 4×4×4 k-mesh, spin-polarised) on 4 vCPUs (AMD EPYC), summing to 67 s.", "r²SCAN+U single point, 8 runs (spin-polarised): from 11 s (20 atoms, 8×8×8 k-mesh) to 90 s (40 atoms, 108 k-points, light settings) on 16 vCPUs, summing to 5.4 min.", "r²SCAN+U search for the lowest filling of the orbitals (20 atoms, 3×3×3 k-mesh, spin-polarised, light settings): 38 s on 4 vCPUs (AMD EPYC).", "r²SCAN+U relaxation, 2 runs (spin-polarised, 5 steps): 16 s (20 atoms, 6×6×6 k-mesh) and 24 s (40 atoms, 54 k-points) on 16 vCPUs (AMD EPYC).", "r²SCAN+U single point with band energies, 2 runs (40 atoms, 5×5×5 k-mesh, spin-polarised): 28 s (bands at 17 k-points) and 33 s (bands at 9 k-points) on 16 vCPUs (AMD EPYC).", "Together these used 2.0 vCPU-hours."]}}